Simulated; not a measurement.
{"formula": "RbLaTeBr2", "space_group": "Cmcm", "property": "relaxed structure and formation energy", "method": {"name": "r²SCAN+rVV10", "program": "dft"}, "notes": ["A learned potential took the relaxation's first steps, and DFT finished it. No distortion of lower symmetry was looked for, except any that an order of spins or orbitals brings, so the crystal may be unstable against one.", "The values with spin–orbit coupling rest on a further run, with no atom moved. All the others leave it out.", "The hull is built from a list of measured and predicted phases of these elements, in the same method. Most of those were relaxed by a learned potential and then loosely by DFT, which in a few left the potential's cell as it was.", "Our list of phases has no other structure of this formula, so none was compared.", "The gap in r²SCAN+rVV10 is typically 20 to 30% too narrow, by our tests.", "With spin–orbit coupling a gap in r²SCAN+rVV10 is usually too narrow, so it needn't be nearer the real one than the gap without."], "values": {"formation_energy_eV_per_atom": -1.982, "energy_above_hull_meV_per_atom": 81, "cohesive_energy_eV_per_atom": 4.09, "band_gap_eV": 1.48, "gap_is_direct": false, "least_direct_gap_eV": 1.51, "density_g_per_cm3": 4.31, "volume_Å3_per_atom": 39.41, "magnetic_order": "none", "formation_energy_with_spin_orbit_eV_per_atom": -1.979, "band_gap_with_spin_orbit_eV": 1.28, "least_direct_gap_with_spin_orbit_eV": 1.28, "dimensions_of_bonding": 3, "is_polar": false, "nearest_neighbours_Å": {"La–Br": 2.91, "La–Te": 3.24, "Rb–Br": 3.4}, "neighbours": {"Rb": "6 Br (2 at 3.40 and 4 at 3.41 Å) and 1 Te at 3.87 Å", "La": "2 Br at 2.91 Å (180° apart) and 4 Te at 3.24 Å [LaBr₂Te₄ octahedron]", "Te": "4 La at 3.24 Å and 1 Rb at 3.87 Å", "Br": "1 La at 2.91 Å and 3 Rb (1 at 3.40 and 2 at 3.41 Å)"}, "lowest_mixture_of_other_formulas": [{"formula": "Rb2LaBr5", "space_group": "Pnma", "share_of_atoms": 0.533, "formation_energy_eV_per_atom": -2.195, "structure_is_from": "the Materials Project"}, {"formula": "La2Te3", "space_group": "Pnma", "share_of_atoms": 0.333, "formation_energy_eV_per_atom": -1.885, "structure_is_by_analogy": true}, {"formula": "RbBr", "space_group": "Pm-3m", "share_of_atoms": 0.133, "formation_energy_eV_per_atom": -1.985, "structure_is_from": "the Materials Project"}], "energy_above_that_mixture_meV_per_atom": 81}, "structure": {"cell": {"a": 4.614, "b": 18.727, "c": 9.12}, "sites": [["Rb", "4c", 0, 0.2909, 0.25], ["La", "4a", 0, 0, 0], ["Te", "4c", 0, 0.4978, 0.25], ["Br", "8f", 0, 0.1552, 0.0018]], "relaxed_in": "r²SCAN+rVV10", "before_relaxation": {"source": "a calculated one from the Alexandria database", "space_group": "Cmcm", "cell": {"a": 4.67, "b": 19.186, "c": 9.164}, "sites": [["Rb", "4c", 0, 0.2911, 0.25], ["La", "4a", 0, 0, 0], ["Te", "4c", 0, 0.4978, 0.25], ["Br", "8f", 0, 0.1521, 0.002]]}}, "notes_on_the_results": {"notes": ["Through its 4 Te and 2 Br, La shares edges with 4 La, and corners with 4 La (La–Te–La 179°). That count leaves out Rb.", "The formation energy is relative to bcc Rb, double hcp La, trigonal Te and solid Br₂.", "The RbBr in the mixture lies 3 meV per atom below its usual form, which is in space group Fm-3m (COD 9009737).", "No moments survive from a start with parallel spins.", "The band gap is indirect, from a point near k = (0.33, 1, 0) to the zone-boundary point k = (0, 1, 0). The least direct gap lies at the zone-boundary point k = (0, 1, 0). Here k is in the reciprocal axes of the conventional cell."], "on_the_method": {"known_error": "On compounds with a large volume per atom in our tests, it missed measured formation enthalpies by 0.06 eV per atom and volumes by 1.7% on average. Its competing phases and elements may have used any of our builds. Put on one zero, their energies agreed within 0.13 meV per atom in nine of ten, but about one magnetic run in fifty ended in another state."}}, "run_times": {"relaxation_and_ground_state": ["The learned potential PET-MAD, first guess at the structure, which DFT may not use (10 atoms): 11 s on 4 vCPUs (Intel Xeon).", "r²SCAN+rVV10 single point, 2 runs (10 atoms, 24 k-points): 9 s and 20 s (spin-polarised) on 4 vCPUs (Intel Xeon).", "r²SCAN+rVV10 relaxation (10 atoms, 24 k-points, 6 steps): 37 s on 4 vCPUs (Intel Xeon).", "r²SCAN+rVV10 relaxation (10 atoms, 108 k-points, 2 steps): 8 s on 16 vCPUs (Intel Xeon).", "r²SCAN+rVV10 single point with band energies (10 atoms, 24 k-points, bands at 49 k-points): 9 s on 16 vCPUs (Intel Xeon).", "r²SCAN+rVV10 single point with band energies (10 atoms, 24 k-points, bands at 14 k-points): 11 s on 4 vCPUs (Intel Xeon).", "r²SCAN+rVV10+SOC single point with band energies, 2 runs (10 atoms, 24 k-points): 13 s (bands at 12 k-points) and 17 s (with a search for the band edges over many further k-points) on 16 vCPUs (Intel Xeon).", "Together these used 18 vCPU-minutes."]}}